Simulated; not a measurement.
{"formula": "Ta3V2Mo", "space_group": "Cmmm", "property": "relaxed structure and formation energy", "method": {"name": "r²SCAN", "program": "dft", "known_error": "On magnetic metals in our tests, it missed measured formation enthalpies by 0.08 eV per atom and volumes by 2% on average. Its competing phases and elements may have used any of our builds. Put on one zero, their energies agreed within 0.13 meV per atom in nine of ten, but about one magnetic run in fifty ended in another state."}, "notes": ["A learned potential took the relaxation's first steps, and DFT finished it. No distortion of lower symmetry was looked for, except any that an order of spins or orbitals brings, so the crystal may be unstable against one.", "The values with spin–orbit coupling rest on a further run, with no atom moved and the spins started along c. All the others leave it out.", "The hull is built from a list of measured and predicted phases of these elements, in the same method. Most of those were relaxed by a learned potential and then loosely by DFT, which in a few left the potential's cell as it was.", "In our tests the cohesive energies of 22 transition metals missed by 0.4 eV per atom on average, and a compound carries its elements' errors in proportion.", "The states at the Fermi level are averaged over about 0.1 eV.", "A label such as Ta1 counts that element's sites, in the structure's order.", "The formation energy is relative to bcc Ta, bcc V and bcc Mo.", "Our list of phases has no other structure of this formula, so none was compared.", "r²SCAN can give a metal moments that are too large, or that the real one lacks, and can choose the wrong order.", "r²SCAN's large moments on V made several metals' volumes over 5% too large in our tests."], "values": {"formation_energy_eV_per_atom": -0.077, "energy_above_hull_meV_per_atom": 72, "cohesive_energy_eV_per_atom": 6.55, "band_gap_eV": 0.0, "states_at_fermi_level_per_eV_per_atom": 0.84, "unenhanced_sommerfeld_coefficient_mJ_per_K2_per_mol_of_atoms": 1.99, "density_g_per_cm3": 12.59, "volume_Å3_per_atom": 16.28, "magnetic_order": "antiferromagnetic", "kind_of_order_is_decided_in_this_method": true, "net_moment_μB_per_formula_unit": 0.0, "formation_energy_with_spin_orbit_eV_per_atom": -0.087, "band_gap_with_spin_orbit_eV": 0.0, "states_at_fermi_level_with_spin_orbit_per_eV_per_atom": 0.84, "dimensions_of_bonding": 3, "is_polar": false, "nearest_neighbours_Å": {"Ta–Mo": 2.74, "Ta–V": 2.75}, "neighbours": {"Ta1": "2 Mo at 2.74 Å, 6 V (2 at 2.76, 2 at 2.77 and 2 at 2.78 Å) and 6 Ta (1 at 3.18, 1 at 3.20 and 4 at 3.21 Å)", "Ta2": "5 V at 2.75 to 2.79 Å, 3 Mo (2 at 2.76 and 1 at 2.78 Å) and 6 Ta at 3.17 to 3.21 Å", "V1": "8 Ta (4 at 2.77 and 4 at 2.79 Å) and 6 V (2 at 3.19 and 4 at 3.20 Å)", "V2": "8 Ta (4 at 2.76 and 4 at 2.78 Å), 4 Mo at 3.17 Å and 2 V at 3.19 Å", "V3": "8 Ta (2 at 2.75, 4 at 2.76 and 2 at 2.78 Å), 4 V (2 at 3.18 and 2 at 3.20 Å) and 2 Mo at 3.19 Å", "Mo": "8 Ta (2 at 2.74, 4 at 2.76 and 2 at 2.78 Å), 4 V (2 at 3.17 and 2 at 3.19 Å) and 2 Mo at 3.24 Å"}, "lowest_mixture_of_other_formulas": [{"formula": "Ta5Mo2", "space_group": "C2/m", "share_of_atoms": 0.438, "formation_energy_eV_per_atom": -0.141, "structure_is_from": "Alexandria"}, {"formula": "TaV2", "space_group": "P6_3/mmc", "share_of_atoms": 0.312, "formation_energy_eV_per_atom": -0.136, "structure_is_by_analogy": true}, {"formula": "Ta2V3Mo", "space_group": "R-3m", "share_of_atoms": 0.25, "formation_energy_eV_per_atom": -0.18, "structure_is_from": "Alexandria"}], "energy_above_that_mixture_meV_per_atom": 72}, "structure": {"cell": {"a": 4.508, "b": 13.574, "c": 6.387}, "sites": [["Ta", "4k", 0, 0, 0.2508], ["Ta", "8n", 0, 0.332, 0.2507], ["V", "2b", 0.5, 0, 0], ["V", "2c", 0.5, 0, 0.5], ["V", "4i", 0, 0.1674, 0], ["Mo", "4j", 0, 0.164, 0.5]], "relaxed_in": "r²SCAN", "before_relaxation": {"source": "a calculated one from the Alexandria database", "space_group": "Cmmm", "cell": {"a": 4.522, "b": 13.536, "c": 6.38}, "sites": [["Ta", "4k", 0, 0, 0.2482], ["Ta", "8n", 0, 0.3334, 0.248], ["V", "2b", 0.5, 0, 0], ["V", "2c", 0.5, 0, 0.5], ["V", "4i", 0, 0.1667, 0], ["Mo", "4j", 0, 0.1645, 0.5]]}}, "notes_on_the_results": {"notes": ["The TaV₂ in the mixture lies 15 meV per atom below a measured form, which is in space group Fd-3m (COD 1527465)."]}, "run_times": {"relaxation_and_ground_state": ["The learned potential PET-OMat, first guess at the structure, which DFT may not use (12 atoms): 9 s on 4 vCPUs (AMD EPYC).", "r²SCAN single point, 2 runs (12 atoms, spin-polarised): 3.5 min (48 k-points) and 6.7 min (160 k-points, light settings) on 4 vCPUs (AMD EPYC).", "r²SCAN single point (24 atoms, 96 k-points, spin-polarised, light settings): 69 s on 16 vCPUs (AMD EPYC).", "r²SCAN relaxation, 4 runs (spin-polarised): from 21 s (12 atoms, 192 k-points, 6 steps) to 65 s (24 atoms, 288 k-points, 4 steps) on 16 vCPUs, summing to 2.5 min.", "r²SCAN single point, 7 runs (12 atoms, light settings): from 12 s (160 k-points) to 31 s (160 k-points, spin-polarised) on 4 vCPUs, summing to 2.4 min.", "r²SCAN single point, 17 runs (spin-polarised): from 15 s (24 atoms, 80 k-points, light settings) to 60 s (24 atoms, 288 k-points) on 16 vCPUs (AMD EPYC), summing to 8.1 min.", "r²SCAN single point with band energies (24 atoms, 288 k-points, bands at 134 k-points, spin-polarised): 1.9 min on 16 vCPUs (AMD EPYC).", "r²SCAN single point with density of states (24 atoms, 81 k-points, 648-point k-mesh for the density of states, spin-polarised): 68 s on 16 vCPUs (AMD EPYC).", "r²SCAN+SOC single point with density of states (24 atoms, 81 k-points, 648-point k-mesh for the density of states): 3.3 min on 16 vCPUs (AMD EPYC).", "Together these used 5.7 vCPU-hours."]}}